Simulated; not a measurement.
{"formula": "HfAuIn", "space_group": "I4/mmm", "property": "optical response and colour of a metal", "method": {"name": "r²SCAN", "program": "dft", "known_error": "In our tests on 21 metals, its reflectance near 633 nm missed the measured one by 4 percentage points in the median, but by 19 to 28 in copper, TiN and AuAl₂, and in an earlier test by 38 in VN."}, "notes": ["The spectrum is that of independent particles, without local fields or spin–orbit coupling. The free electrons' damping isn't calculated, but taken as 0.1 eV. The transitions between bands are smeared by 0.1 eV, and their lifetimes, which would smooth peaks and dips, are left out.", "A reflectance is a flat surface's at normal incidence, and the colour is that of its mirror reflection in daylight. They and ε are means over polarisations. The film is free-standing and has that mean ε, and the sunlight is AM1.5G. The sphere is far smaller than the wavelength, and a value for a range is a mean over photon energy.", "r²SCAN puts the filled d bands of Au too high, so any transitions from them begin too low, in a true metal by some tenths of an eV.", "The lowest plasmon is taken as the first energy at which ε₁ rises through zero with an ε₂ under 2, or under 5 if that zero is sharp. The strongest peak of energy loss can lie far higher. Over 8 eV ε₁ often grazes zero, so the plasmon can be many eV wide, and another zero could have counted. Its energy hasn't been tested against measurement."], "values": {"unscreened_plasma_energy_of_free_electrons_eV": 4.59, "least_unscreened_plasma_energy_over_polarisations_eV": 2.89, "polarisation_of_plasmon_and_onset": "across c", "lowest_plasmon_eV": 12.61, "interband_onset_eV": null, "reflectance_percent": {"450 nm": 61, "550 nm": 61, "633 nm": 57, "650 nm": 56}, "permittivity_at_633_nm": {"ε1": 13, "ε2": 32}, "interband_ε2": {"0.5 eV": 17, "0.75 eV": 10, "1 eV": 13, "1.25 eV": 17, "1.5 eV": 23, "2 eV": 32, "3 eV": 20, "5 eV": 5.4}, "colour_CIELAB": {"L*": 82, "a*": -3, "b*": -1, "C*": 3}, "sunlight_absorbed_by_an_opaque_piece_percent": 43, "daylight_through_a_10_nm_film_percent": 12, "width_of_hyperbolic_range_eV": 0.0, "absorption_of_a_small_sphere_in_water_um2_per_um3": {"400 to 700 nm": 9.4, "700 to 1350 nm": 4.1}, "mean_interband_ε2_from_800_to_2500_nm": 15}, "structure": {"cell": {"a": 3.399, "c": 22.591}, "sites": [["Hf", "4e", 0, 0, 0.2079], ["Au", "4e", 0, 0, 0.3618], ["In", "4e", 0, 0, 0.0621]], "relaxed_in": "r²SCAN", "starting_structure": "a calculated one from the Alexandria database"}, "ground_state": {"method": "r²SCAN", "program": "dft", "energy_above_hull_meV_per_atom": 105, "magnetic_order": "none"}, "notes_on_the_results": {"notes": ["The free electrons' plasma energy is 4.59 eV (5.2 across c and 2.9 along c). The plasmon is given for light polarised across c, where the crystal conducts best. That polarisation's ε₁ first rises through zero at 0.94 eV, but with an ε₂ of 14 that is too damped to count as a plasmon. The lowest zero that is sharp, or has little loss, is the plasmon at 12.61 eV.", "Up to 8 eV, the mean ε₂ of the transitions between bands has local peaks of 17 at 0.5 eV, 35 at 2.2 eV, 6.5 at 5.2 eV and 6.2 at 6.6 eV. For light polarised across c, the ε₂ of the transitions between bands is already over 1 at 0.3 eV, the lowest energy that is looked at, so no onset is given. A clear window, in which it stays under 1 just above the plasmon, is looked for only where the plasmon lies under 5 eV.", "Between 0.5 and 5 eV, a small sphere of it in water absorbs with its most prominent peak at 4.60 eV, where its cross-section for each volume is 96 μm² per μm³ and ε is −4.2 + 4.6i for the polarisation that absorbs most. The sphere's plasmon needs ε₁ near −3.5 and a small ε₂.", "From 0.48 eV to 0.94 eV, ε₁ is negative for one polarisation and positive for another, and that is the widest of several such stretches. But to count as hyperbolic it has to be larger in size than ε₂ in both, and no such range is 0.05 eV wide. Within that stretch it comes nearest at 0.82 eV, where ε is −13 + 13i across c and 14 + 15i along c.", "The remaining notes are on the crystal's structure and ground state.", "The crystal lies 105 meV per atom above another structure of this formula, one built by analogy with a form of ZrAuIn, in space group F-43m."]}, "run_times": {"this_property": ["r²SCAN single point with independent-particle optics (6 atoms, 484 k-points, 242-point k-mesh for the optics, 107 bands, k·p interpolation between the k-points): 39 s on 4 vCPUs (AMD EPYC)."]}}